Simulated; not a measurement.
{"formula": "Ti4PdIn5", "space_group": "P4/mmm", "property": "plasma frequency and Fermi velocity", "method": {"name": "r²SCAN", "program": "The DFT code and BoltzTraP2 26.3.1", "known_error": "In our tests on 28 metals, its plasma frequencies missed the measured ones by 13% in the median and were mostly too high, most of all in the magnets Fe and FeSn, at 1.7 and 2.6 times the measured."}, "notes": ["BoltzTraP2 interpolated the bands from 2480 irreducible k-points. The sums over the Fermi surface are at 300 K, without spin–orbit coupling. The plasma frequency is Drude's, unscreened. All electrons are taken to have one mean free path λ, which isn't calculated. Correlations that make electrons heavier are left out.", "These are the figures of the magnetic order that is given, and can change much with that order.", "The remaining notes are on the crystal's structure and ground state.", "r²SCAN can give a metal moments that are too large, or that the real one lacks, and can choose the wrong order."], "values": {"plasma_frequency_eV": 2.86, "rms_fermi_velocity_1e5_m_per_s": 3.29, "resistivity_times_mean_free_path_1e-16_ohm_m2": 21.1, "lowest_plasma_frequency_eV": 1.92, "highest_plasma_frequency_eV": 3.23, "resistivity_times_mean_free_path_along_best_axis_1e-16_ohm_m2": 17.0, "resistivity_times_mean_free_path_along_worst_axis_1e-16_ohm_m2": 40.5}, "structure": {"cell": {"a": 3.024, "c": 20.612}, "sites": [["Ti", "2g", 0, 0, 0.19], ["Ti", "2g", 0, 0, 0.3965], ["Pd", "1a", 0, 0, 0], ["In", "1d", 0.5, 0.5, 0.5], ["In", "2h", 0.5, 0.5, 0.0897], ["In", "2h", 0.5, 0.5, 0.2935]], "relaxed_in": "r²SCAN", "starting_structure": "a calculated one from the Alexandria database"}, "ground_state": {"method": "r²SCAN", "program": "dft", "energy_above_hull_meV_per_atom": 22, "magnetic_order": "antiferromagnetic"}, "notes_on_the_results": {"notes": ["The plasma frequency is 3.23 eV in the ab plane and 1.92 along c, with a root mean square of 2.86. On their own k-mesh, these sums have 0.55 states per eV and atom at the Fermi level.", "The resistivity times λ is 17.0 × 10⁻¹⁶ Ω m² in the ab plane and 40.5 along c, with a harmonic mean of 21.1."]}, "run_times": {"this_property": ["r²SCAN single point with band energies, 16 runs (20 atoms, 256 k-points, spin-polarised): from 40 s (bands at 40 k-points) to 2.7 min (bands at 320 k-points) on 16 vCPUs (AMD EPYC), summing to 31 min.", "BoltzTraP2, band interpolation and Boltzmann transport, 6 runs (20 atoms, 28 bands): from 4 s (156 irreducible k-points) to 54 s (2,480 irreducible k-points) on 4 vCPUs (AMD EPYC), summing to 87 s.", "Together these used 8.3 vCPU-hours."]}}